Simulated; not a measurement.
{"formula": "NaLi2CoH6", "space_group": "P-3m1", "property": "band gap", "method": {"name": "HSE06, without phonons or spin–orbit coupling, but for the values that name the coupling", "program": "dft", "known_error": "In our tests on eight compounds of Cr, Fe, Co or Ni without moments, HSE06's gap was always wider than the measured one, by 0.5 to 2.3 eV, about as much as it lay above plain r²SCAN's."}, "notes": ["If this gap lies between the filled and the empty d levels of Co, HSE06 may overstate it, since in pyrite it sets such levels over 1 eV farther apart than GW does (Zhang and Jiang, 2021, Front. Chem. 9, 747972)."], "structure": {"cell": {"a": 4.63, "c": 5.579}, "sites": [["Na", "1a", 0, 0, 0], ["Li", "2d", "1/3", "2/3", 0.4391], ["Co", "1b", 0, 0, 0.5], ["H", "6i", 0.1541, 0.8459, 0.6611]], "relaxed_in": "r²SCAN", "starting_structure": "a calculated one from the Alexandria database"}, "values": {"band_gap_eV": 4.17, "gap_type": "indirect", "valence_top_at": "A", "conduction_bottom_at": "L", "least_direct_gap_eV": 4.32, "least_direct_gap_at": "L", "band_gap_with_spin_orbit_eV": 4.15}, "ground_state": {"method": "r²SCAN", "program": "dft", "energy_above_hull_meV_per_atom": 34, "band_gap_eV": 2.44, "magnetic_order": "none"}, "notes_on_the_results": {"notes": ["The gap with spin–orbit coupling is HSE06's, less the 0.02 eV that the coupling takes from the gap in r²SCAN on this structure."]}, "run_times": {"this_property": ["HSE06 single point with band energies (10 atoms, 100 k-points, bands at 4 k-points): 12 s on 16 vCPUs (Intel Xeon).", "r²SCAN+SOC single point with band energies (10 atoms, 100 k-points, with a search for the band edges over many further k-points): 5 s on 16 vCPUs (Intel Xeon).", "Together these used 4.5 vCPU-minutes.", "Of these, the runs added for a study of the band edges with spin–orbit coupling (methods run: r²SCAN+SOC) used 80 vCPU-seconds.", "A calculation may also rest on runs that weren't added for it."]}}